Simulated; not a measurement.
{"material": "NbGe₂ on GaAs(001)", "family": "semiconductors under one contact", "design": {"semiconductor": "GaAs", "face": "(001)", "contact": "NbGe2"}, "name": "NbGe₂ on GaAs(001)", "semiconductor": "GaAs", "semiconductor_face": "(001)", "contact": "NbGe2", "contact_structure": "CrSi₂ type", "contact_space_group": "P6_222", "spin": "none, so any magnetic order is left out", "terminating_element": null, "segregated_element": null, "method": "Periodic cells of alternating semiconductor and contact, each with two interfaces and its own orientation of the contact, which takes the strain. The learned potential PET-MAD chose each cell's endings and arrangement. Our DFT code then relaxed all but the semiconductor's middle in r²SCAN (PAW, 480 eV). A barrier joins r²SCAN's Fermi level to the bulk's HSE06 band edges through the electrostatic potential in that middle, with spin–orbit coupling in the valence edge. It and the interface energy are means of the cell's two interfaces. The interface energy is against the bulk semiconductor and the strained contact, whose strain energy is the learned potential's, at the chemical potentials given, which are in the middle of any range that is left free, and against the pure element for any added atoms. That with no reservoir has each cell at the potentials that favour it least, of those that the two crystals allow. A relaxation has settled once its forces are under 0.12 eV/Å and the next step promises under 0.03 eV, or once they are under 0.35 eV/Å and two steps have gained under 0.03 eV.", "check_against_measurements": {"summary": "The calculated electron barriers were compared with 84 published values, for cleanly laid metals and a few silicides on 16 semiconductors, and their difference between two semiconductors under one contact was 0.42 eV off (root mean square), or 0.38 eV without two partly finished cases. Diamond, SiC, GaN and ZnO were then set aside, as their barriers had been 0.6 to 1.2 eV off in separate checks of changing the contact, and on the other eleven it was 0.30 eV off, against 0.58 eV for predicting none, with barriers that were 0.16 eV too low on average, and nearly 0.4 eV on ZnS, ZnTe and CdTe. The difference between two contacts on one III–V crystal was worse than predicting none, and so was that between two nitrides or other such compounds on Si or Ge. On Ge, counting a later comparison, six of the seven contacts that were calculated under 0.35 eV measure 0.49 to 0.60. The ordered alloys, InAs, GaSb, AlSb, AlP, BP, BAs, BeTe, CdSe, the polar faces of CdS, compound contacts on any of these but Si and Ge, hole barriers, interface energies and the effect of changing the face are unchecked.", "properties": {"electron barrier": {"bar": "missed, with an error in a change of 0.42 eV, against a bar of 0.40 and 1.50 for predicting no change, once two partly finished cases are counted", "least_change_taken_as_resolved": "0.45 eV"}}, "failed": {"a barrier's change between two contacts on one III–V crystal": "an error in a change of 0.22 eV, against a bar of 0.40 and 0.17 for predicting no change", "a barrier's change between two nitrides or other such compounds on Si or Ge": "an error in a change of 0.36 eV, against a bar of 0.40 and 0.26 for predicting no change"}}, "notes": ["arsenic's chemical potential is against its layers as r²SCAN relaxed them, which lie much further apart than in grey arsenic", "every interface is clean and at 0 K; the search lets the outer 3 to 4 Å of each crystal mix, which for a reactive metal can take up most or all of the contact, as that may be only 11 Å thick", "the search is short and can miss the lowest arrangement, and the barriers have no image lowering or band bending", "the k-mesh is shifted to leave out the zone's centre, so states at a band's very edge aren't sampled; a negative barrier means that the Fermi level lies in the band, and its size is rough", "VASP supplied the band edges' small steps from the k-mesh to the true extrema, and the spin–orbit shift"], "caution": "Some of these results are doubtful; see the notes after them.", "electron_barrier_eV": 0.71, "hole_barrier_eV": 0.52, "hse06_band_gap_eV": 1.23, "interface_energy_J_per_m2": 1.14, "interface_energy_with_no_reservoir_J_per_m2": 1.54, "values_are": "means over the cells", "cells_without_a_result": 0, "barrier_standard_error_eV": 0.1, "barrier_standard_error_is": "from the 0.14 eV by which such a contact's cells usually scatter", "chemical_potentials_against_the_elements_eV": {"Ga": -0.45, "As": -0.45, "Nb": -0.49, "Ge": -0.25}, "cells": [{"contact_face": "(10-10)", "contact_strains_percent": [0.5, -5.2], "area_angstrom2": 96.5, "formula": "As54Ga50Ge57Nb33", "electron_barrier_eV": 0.69, "hole_barrier_eV": 0.53, "interface_energy_J_per_m2": 1.11, "k_mesh": [4, 2, 1], "largest_force_eV_per_angstrom": 0.047, "relaxation_settled": true, "thickest_mixed_layer_angstrom": 0.0, "contact_atoms": 90, "contact_atoms_over_3.6_angstrom_from_the_semiconductors": 55, "structure_from_the_learned_potential": {"lattice_angstrom": [[8.019, 0.0, 0.0], [0.0, 12.029, 0.0], [0.774, 2.043, 39.302]], "species": ["Nb", "Nb", "Nb", "Ge", "Ge", "Ge", "Ge", "Ge", "Ge", "Ge", "Ge", "Ge", "Nb", "Nb", "Nb", "Nb", "Nb", "Nb", "Ge", "Ge", "Ge", "As", "As", "As", "As", "As", "As", "Ga", "Ga", "Ga", "Ga", "Ga", "Ga", "As", "As", "As", "As", "As", "As", "Ga", "Ga", "Ga", "Ga", "Ga", "Ga", "As", "As", "As", "As", "As", "As", "Ga", "Ga", "Ga", "Ga", "Ga", "Ga", "As", "As", "As", "As", "As", "As", "Ga", "Ga", "Ga", "Ga", "Ga", "Ga", "As", "As", "As", "As", "As", "As", "Ga", "Ga", "Ga", "Ga", "Ga", "Ga", "As", "As", "As", "As", "As", "As", "Ga", "Ga", "Ga", "Ga", "Ga", "Ga", "As", "As", "As", "As", "As", "As", "Ga", "Ga", "Ga", "Ga", "Ga", "Ga", "As", "As", "As", "As", "As", "As", "Ga", "Ga", "Ga", "Ga", "Ga", "Ga", "As", "As", "As", "As", "As", "As", "Ga", "Ga", "Nb", "Nb", "Nb", "Nb", "Nb", "Nb", "Ge", "Ge", "Ge", "Ge", "Ge", "Ge", "Ge", "Ge", "Ge", "Nb", "Nb", "Nb", "Ge", "Ge", "Ge", "Ge", "Ge", "Ge", "Ge", "Ge", "Ge", "Nb", "Nb", "Nb", "Nb", "Nb", "Nb", "Ge", "Ge", "Ge", "Ge", "Ge", "Ge", "Ge", "Ge", "Ge", "Nb", "Nb", "Nb", "Ge", "Ge", "Ge", "Ge", "Ge", "Ge", "Ge", "Ge", "Ge", "Nb", "Nb", "Nb", "Nb", "Nb", "Nb", "Ge", "Ge", "Ge", "Ge", "Ge", "Ge", "Ge", "Ge", "Ge"], "cartesian_positions_angstrom": [[6.722, 7.997, -15.54], [1.39, 4.004, -15.537], [4.06, 12.016, -15.426], [-0.165, 10.324, -14.861], [5.585, 5.67, -14.822], [2.532, 6.331, -14.828], [2.943, 9.712, -14.653], [0.269, 1.674, -14.848], [5.176, 2.277, -14.632], [0.049, 6.002, -14.21], [2.675, 2.001, -14.049], [5.445, 9.988, -14.058], [6.985, 3.703, -13.421], [1.469, 11.726, -13.394], [1.126, 8.298, -13.42], [6.667, 0.253, -13.386], [3.844, 4.334, -13.273], [4.26, 7.668, -13.275], [1.339, 4.214, -12.618], [6.766, 7.788, -12.615], [4.084, 0.0, -12.506], [5.718, 5.48, -11.833], [2.38, 6.516, -11.827], [0.028, 10.194, -11.643], [3.97, 9.718, -11.379], [7.966, 1.831, -11.597], [4.045, 2.3, -11.355], [6.019, 10.012, -10.0], [1.99, 2.007, -9.999], [1.943, 9.997, -9.98], [6.064, 2.032, -9.954], [1.272, 6.062, -9.681], [6.779, 5.948, -9.675], [6.056, 8.013, -8.542], [2.002, -0.002, -8.584], [6.017, 12.018, -8.579], [1.973, 4.0, -8.532], [1.921, 8.068, -8.459], [6.104, 3.96, -8.442], [4.008, 8.014, -7.143], [8.021, 12.024, -7.135], [4.009, 12.023, -7.128], [4.015, 4.012, -7.133], [7.979, 8.076, -7.02], [0.048, 3.951, -7.011], [4.008, 2.001, -5.698], [4.009, 6.016, -5.698], [4.011, 10.018, -5.698], [8.028, 1.954, -5.645], [8.021, 6.016, -5.661], [8.012, 10.066, -5.646], [6.015, 10.024, -4.253], [6.015, 2.005, -4.253], [6.015, 6.015, -4.253], [2.005, 10.024, -4.253], [2.005, 2.005, -4.253], [2.005, 6.015, -4.253], [6.015, 0.0, -2.835], [6.015, 4.01, -2.835], [6.015, 8.019, -2.835], [2.005, 12.029, -2.835], [2.005, 4.01, -2.835], [2.005, 8.019, -2.835], [0.0, 8.019, -1.418], [0.0, 0.0, -1.418], [0.0, 4.01, -1.418], [4.01, 8.019, -1.418], [4.01, 0.0, -1.418], [4.01, 4.01, -1.418], [0.0, 10.024, 0.0], [0.0, 2.005, 0.0], [0.0, 6.015, 0.0], [4.01, 10.024, 0.0], [4.01, 2.005, 0.0], [4.01, 6.015, 0.0], [2.005, 6.015, 1.418], [2.005, 10.024, 1.418], [2.005, 2.005, 1.418], [6.015, 6.015, 1.418], [6.015, 10.024, 1.418], [6.015, 2.005, 1.418], [2.005, 8.019, 2.835], [2.005, 12.029, 2.835], [2.005, 4.01, 2.835], [6.015, 8.019, 2.835], [6.015, 12.029, 2.835], [6.015, 4.01, 2.835], [4.01, 4.01, 4.253], [4.01, 8.019, 4.253], [4.01, 0.0, 4.253], [8.019, 4.01, 4.253], [8.019, 8.019, 4.253], [8.019, 0.0, 4.253], [3.949, 6.03, 5.666], [3.976, 10.023, 5.705], [4.059, 1.989, 5.66], [8.036, 6.005, 5.671], [7.996, 10.034, 5.662], [8.062, 2.005, 5.7], [5.986, 6.006, 6.99], [6.01, 10.072, 7.093], [2.088, 2.014, 7.098], [6.043, 1.941, 7.107], [1.938, 10.03, 7.124], [1.98, 6.056, 7.17], [6.001, 8.001, 8.389], [5.918, 4.008, 8.408], [2.05, 0.014, 8.505], [2.169, 4.025, 8.568], [1.787, 8.051, 8.644], [6.07, 12.013, 8.64], [8.007, 3.93, 9.592], [3.964, 8.157, 9.715], [4.018, 11.884, 10.066], [0.126, 0.06, 10.103], [7.687, 8.036, 10.217], [4.168, 3.954, 10.222], [4.364, 6.309, 11.34], [7.828, 5.661, 11.337], [2.408, 1.863, 11.363], [7.32, 2.301, 11.368], [5.048, 9.695, 11.368], [1.716, 10.348, 11.402], [4.879, 2.041, 12.22], [1.993, 6.183, 12.492], [6.314, 7.578, 12.77], [3.679, 11.689, 12.775], [0.674, 0.463, 12.846], [5.964, 4.468, 12.878], [3.302, 8.458, 12.912], [0.967, 3.636, 12.967], [0.635, 8.666, 12.97], [6.234, 11.886, 13.383], [3.47, 4.051, 13.651], [5.094, 9.737, 14.283], [7.759, 5.827, 14.314], [2.401, 1.738, 14.329], [1.947, 10.388, 14.336], [7.255, 2.281, 14.334], [4.597, 6.35, 14.365], [4.835, 2.038, 15.129], [7.506, 10.074, 15.142], [2.159, 5.995, 15.213], [3.245, 8.384, 15.713], [5.982, 4.378, 15.732], [6.414, 7.72, 15.719], [0.612, 0.371, 15.75], [1.012, 3.68, 15.765], [3.741, 11.732, 15.754], [3.504, 4.025, 16.477], [6.177, 0.024, 16.451], [0.83, 8.052, 16.463], [2.351, 1.69, 17.266], [5.019, 9.716, 17.242], [7.707, 5.706, 17.262], [7.302, 2.36, 17.272], [1.974, 10.395, 17.254], [4.656, 6.386, 17.247], [4.829, 2.03, 18.023], [7.505, 10.05, 18.004], [2.171, 6.038, 18.029], [1.029, 3.737, 18.699], [3.704, 11.763, 18.698], [6.38, 7.756, 18.684], [0.616, 0.315, 18.696], [3.294, 8.339, 18.688], [5.965, 4.33, 18.7], [3.495, 4.036, 19.457], [6.171, 0.026, 19.452], [0.824, 8.047, 19.442], [7.293, 2.358, 20.126], [1.947, 10.38, 20.119], [4.618, 6.368, 20.116], [2.375, 1.699, 20.128], [5.053, 9.72, 20.116], [7.723, 5.707, 20.122], [2.166, 6.036, 20.882], [4.836, 2.03, 20.872], [7.506, 10.052, 20.877], [1.024, 3.706, 21.598], [3.695, 11.733, 21.595], [6.361, 7.712, 21.588], [5.971, 4.357, 21.596], [0.622, 0.354, 21.599], [3.306, 8.378, 21.592], [3.51, 4.021, 22.443], [6.158, 0.038, 22.44], [0.822, 8.04, 22.379], [7.674, 5.726, 23.076], [2.37, 1.721, 23.062], [5.02, 9.768, 23.054], [7.298, 2.338, 23.065], [1.988, 10.357, 23.072], [4.647, 6.319, 23.061]]}, "structure_relaxed_in_r2scan": {"lattice_angstrom": [[8.019, 0.0, 0.0], [0.0, 12.029, 0.0], [0.76, 2.042, 39.305]], "species": ["Nb", "Nb", "Nb", "Ge", "Ge", "Ge", "Ge", "Ge", "Ge", "Ge", "Ge", "Ge", "Nb", "Nb", "Nb", "Nb", "Nb", "Nb", "Ge", "Ge", "Ge", "As", "As", "As", "As", "As", "As", "Ga", "Ga", "Ga", "Ga", "Ga", "Ga", "As", "As", "As", "As", "As", "As", "Ga", "Ga", "Ga", "Ga", "Ga", "Ga", "As", "As", "As", "As", "As", "As", "Ga", "Ga", "Ga", "Ga", "Ga", "Ga", "As", "As", "As", "As", "As", "As", "Ga", "Ga", "Ga", "Ga", "Ga", "Ga", "As", "As", "As", "As", "As", "As", "Ga", "Ga", "Ga", "Ga", "Ga", "Ga", "As", "As", "As", "As", "As", "As", "Ga", "Ga", "Ga", "Ga", "Ga", "Ga", "As", "As", "As", "As", "As", "As", "Ga", "Ga", "Ga", "Ga", "Ga", "Ga", "As", "As", "As", "As", "As", "As", "Ga", "Ga", "Ga", "Ga", "Ga", "Ga", "As", "As", "As", "As", "As", "As", "Ga", "Ga", "Nb", "Nb", "Nb", "Nb", "Nb", "Nb", "Ge", "Ge", "Ge", "Ge", "Ge", "Ge", "Ge", "Ge", "Ge", "Nb", "Nb", "Nb", "Ge", "Ge", "Ge", "Ge", "Ge", "Ge", "Ge", "Ge", "Ge", "Nb", "Nb", "Nb", "Nb", "Nb", "Nb", "Ge", "Ge", "Ge", "Ge", "Ge", "Ge", "Ge", "Ge", "Ge", "Nb", "Nb", "Nb", "Ge", "Ge", "Ge", "Ge", "Ge", "Ge", "Ge", "Ge", "Ge", "Nb", "Nb", "Nb", "Nb", "Nb", "Nb", "Ge", "Ge", "Ge", "Ge", "Ge", "Ge", "Ge", "Ge", "Ge"], "cartesian_positions_angstrom": [[6.739, 8.003, -15.554], [1.386, 4.004, -15.55], [4.067, 12.02, -15.427], [-0.187, 10.352, -14.856], [5.604, 5.678, -14.83], [2.52, 6.33, -14.833], [2.959, 9.7, -14.68], [0.3, 1.652, -14.842], [5.172, 2.306, -14.662], [0.053, 6.007, -14.18], [2.69, 2.005, -14.094], [5.436, 9.992, -14.095], [7.0, 3.692, -13.415], [1.497, 11.694, -13.379], [1.128, 8.324, -13.42], [6.642, 0.283, -13.39], [3.874, 4.345, -13.281], [4.238, 7.664, -13.282], [1.363, 4.206, -12.677], [6.754, 7.82, -12.678], [4.09, 0.007, -12.507], [5.748, 5.506, -11.866], [2.363, 6.496, -11.856], [0.047, 10.206, -11.613], [3.963, 9.705, -11.375], [7.942, 1.82, -11.575], [4.038, 2.33, -11.35], [6.036, 10.01, -10.014], [1.96, 2.018, -10.018], [1.965, 9.99, -9.938], [6.04, 2.043, -9.919], [1.256, 6.058, -9.707], [6.789, 5.967, -9.7], [6.048, 8.019, -8.537], [2.002, 0.014, -8.578], [6.011, 12.013, -8.573], [1.97, 4.004, -8.532], [1.934, 8.049, -8.44], [6.085, 3.985, -8.43], [4.013, 8.016, -7.132], [8.018, 12.027, -7.137], [4.006, 12.026, -7.12], [4.004, 4.013, -7.129], [7.981, 8.078, -7.018], [0.04, 3.952, -7.012], [4.009, 2.006, -5.691], [4.008, 6.015, -5.693], [4.01, 10.02, -5.69], [8.026, 1.955, -5.645], [8.02, 6.016, -5.66], [8.012, 10.072, -5.645], [6.015, 10.024, -4.253], [6.015, 2.005, -4.253], [6.015, 6.015, -4.253], [2.005, 10.024, -4.253], [2.005, 2.005, -4.253], [2.005, 6.015, -4.253], [6.015, 0.0, -2.835], [6.015, 4.01, -2.835], [6.015, 8.019, -2.835], [2.005, 12.029, -2.835], [2.005, 4.01, -2.835], [2.005, 8.019, -2.835], [0.0, 8.019, -1.418], [0.0, 0.0, -1.418], [0.0, 4.01, -1.418], [4.01, 8.019, -1.418], [4.01, 0.0, -1.418], [4.01, 4.01, -1.418], [0.0, 10.024, 0.0], [0.0, 2.005, 0.0], [0.0, 6.015, 0.0], [4.01, 10.024, 0.0], [4.01, 2.005, 0.0], [4.01, 6.015, 0.0], [2.005, 6.015, 1.418], [2.005, 10.024, 1.418], [2.005, 2.005, 1.418], [6.015, 6.015, 1.418], [6.015, 10.024, 1.418], [6.015, 2.005, 1.418], [2.005, 8.019, 2.835], [2.005, 12.029, 2.835], [2.005, 4.01, 2.835], [6.015, 8.019, 2.835], [6.015, 12.029, 2.835], [6.015, 4.01, 2.835], [4.01, 4.01, 4.253], [4.01, 8.019, 4.253], [4.01, 0.0, 4.253], [8.019, 4.01, 4.253], [8.019, 8.019, 4.253], [8.019, 0.0, 4.253], [3.957, 6.03, 5.667], [3.99, 10.019, 5.694], [4.068, 1.99, 5.652], [8.041, 6.006, 5.667], [8.011, 10.032, 5.654], [8.067, 2.004, 5.688], [5.998, 6.006, 6.998], [6.027, 10.054, 7.084], [2.095, 2.023, 7.078], [6.056, 1.934, 7.1], [1.959, 10.002, 7.109], [1.985, 6.049, 7.166], [6.042, 8.007, 8.398], [5.927, 3.994, 8.394], [2.115, 0.004, 8.458], [2.16, 4.011, 8.556], [1.814, 8.046, 8.641], [6.109, 11.997, 8.632], [8.004, 3.896, 9.619], [4.0, 8.146, 9.721], [4.051, 11.896, 10.062], [0.204, 0.075, 10.023], [7.748, 8.069, 10.241], [4.156, 3.927, 10.185], [4.314, 6.26, 11.306], [7.824, 5.671, 11.301], [2.393, 1.89, 11.379], [7.308, 2.205, 11.369], [5.034, 9.721, 11.4], [1.682, 10.378, 11.425], [4.842, 2.104, 12.185], [1.975, 6.17, 12.482], [6.258, 7.55, 12.775], [3.634, 11.718, 12.807], [0.684, 0.42, 12.876], [5.987, 4.496, 12.909], [3.293, 8.471, 12.907], [0.933, 3.602, 12.958], [0.587, 8.625, 13.031], [6.211, 11.943, 13.496], [3.455, 4.051, 13.709], [5.058, 9.751, 14.322], [7.755, 5.85, 14.33], [2.365, 1.732, 14.352], [1.944, 10.359, 14.356], [7.246, 2.295, 14.363], [4.569, 6.345, 14.363], [4.813, 2.028, 15.158], [7.495, 10.068, 15.186], [2.154, 5.995, 15.246], [3.23, 8.392, 15.738], [5.971, 4.398, 15.728], [6.388, 7.706, 15.722], [0.594, 0.379, 15.766], [0.997, 3.681, 15.768], [3.711, 11.718, 15.765], [3.493, 4.027, 16.51], [6.161, 0.022, 16.483], [0.806, 8.049, 16.516], [2.356, 1.69, 17.255], [5.021, 9.708, 17.228], [7.708, 5.708, 17.258], [7.283, 2.355, 17.262], [1.931, 10.4, 17.247], [4.613, 6.386, 17.236], [4.821, 2.029, 18.054], [7.487, 10.049, 18.044], [2.152, 6.041, 18.066], [1.015, 3.728, 18.711], [3.691, 11.747, 18.71], [6.351, 7.744, 18.703], [0.612, 0.324, 18.711], [3.288, 8.353, 18.707], [5.961, 4.34, 18.708], [3.486, 4.029, 19.484], [6.163, 0.032, 19.477], [0.81, 8.047, 19.458], [7.277, 2.374, 20.132], [1.93, 10.389, 20.129], [4.599, 6.372, 20.131], [2.371, 1.686, 20.133], [5.047, 9.72, 20.132], [7.714, 5.702, 20.131], [2.151, 6.041, 20.895], [4.825, 2.032, 20.884], [7.492, 10.048, 20.894], [1.02, 3.712, 21.606], [3.692, 11.729, 21.597], [6.35, 7.714, 21.591], [5.957, 4.363, 21.598], [0.609, 0.346, 21.602], [3.297, 8.376, 21.594], [3.5, 4.013, 22.428], [6.148, 0.049, 22.427], [0.814, 8.044, 22.372], [7.666, 5.711, 23.098], [2.35, 1.71, 23.086], [5.004, 9.763, 23.092], [7.302, 2.351, 23.088], [1.98, 10.375, 23.093], [4.642, 6.326, 23.093]]}}, {"contact_face": "(10-10)", "contact_strains_percent": [0.5, -5.2], "area_angstrom2": 96.5, "formula": "As55Ga48Ge57Nb33", "electron_barrier_eV": 0.73, "hole_barrier_eV": 0.5, "interface_energy_J_per_m2": 1.18, "k_mesh": [4, 2, 1], "largest_force_eV_per_angstrom": 0.102, "relaxation_settled": true, "thickest_mixed_layer_angstrom": 0.0, "contact_atoms": 90, "contact_atoms_over_3.6_angstrom_from_the_semiconductors": 58, "structure_from_the_learned_potential": {"lattice_angstrom": [[8.019, 0.0, 0.0], [0.0, 12.029, 0.0], [-1.365, 2.835, 39.475]], "species": ["Ge", "Ge", "Ge", "Ge", "Ge", "Ge", "Nb", "Nb", "Nb", "Ge", "Ge", "Ge", "Ge", "Ge", "Ge", "Ge", "Ge", "Ge", "Nb", "Nb", "Nb", "Nb", "Nb", "Nb", "As", "As", "As", "As", "As", "As", "As", "Ga", "Ga", "Ga", "Ga", "Ga", "Ga", "As", "As", "As", "As", "As", "As", "Ga", "Ga", "Ga", "Ga", "Ga", "Ga", "As", "As", "As", "As", "As", "As", "Ga", "Ga", "Ga", "Ga", "Ga", "Ga", "As", "As", "As", "As", "As", "As", "Ga", "Ga", "Ga", "Ga", "Ga", "Ga", "As", "As", "As", "As", "As", "As", "Ga", "Ga", "Ga", "Ga", "Ga", "Ga", "As", "As", "As", "As", "As", "As", "Ga", "Ga", "Ga", "Ga", "Ga", "Ga", "As", "As", "As", "As", "As", "As", "Ga", "Ga", "Ga", "Ga", "Ga", "Ga", "As", "As", "As", "As", "As", "As", "Ga", "Ga", "Ga", "Ga", "Ga", "Ga", "As", "As", "As", "As", "As", "As", "Ge", "Ge", "Ge", "Nb", "Nb", "Nb", "Nb", "Nb", "Nb", "Ge", "Ge", "Ge", "Ge", "Ge", "Ge", "Ge", "Ge", "Ge", "Nb", "Nb", "Nb", "Ge", "Ge", "Ge", "Ge", "Ge", "Ge", "Ge", "Ge", "Ge", "Nb", "Nb", "Nb", "Nb", "Nb", "Nb", "Ge", "Ge", "Ge", "Ge", "Ge", "Ge", "Ge", "Ge", "Ge", "Nb", "Nb", "Nb", "Ge", "Ge", "Ge", "Ge", "Ge", "Ge", "Ge", "Ge", "Ge", "Nb", "Nb", "Nb", "Nb", "Nb", "Nb", "Ge", "Ge", "Ge"], "cartesian_positions_angstrom": [[4.882, 3.574, -15.99], [2.66, 8.228, -15.983], [7.959, 4.26, -15.972], [7.57, 7.533, -15.962], [5.266, 0.226, -15.967], [2.172, 11.587, -15.965], [6.412, 9.9, -15.429], [3.78, 5.903, -15.423], [1.05, 1.898, -15.387], [6.606, 2.12, -14.612], [0.87, 9.587, -14.599], [3.994, 10.219, -14.543], [3.44, 1.632, -14.497], [1.428, 6.187, -14.392], [6.15, 5.666, -14.349], [2.436, 3.956, -13.663], [5.193, 8.016, -13.643], [7.572, 11.591, -13.583], [7.938, 4.097, -13.214], [7.706, 7.581, -13.181], [2.122, 11.491, -13.161], [4.903, 3.565, -13.158], [2.691, 8.319, -13.115], [5.14, 0.341, -13.122], [1.083, 1.839, -12.164], [6.735, 2.032, -11.738], [3.95, 5.942, -11.659], [0.277, 9.762, -11.599], [4.026, 10.159, -11.567], [8.003, 5.836, -11.271], [4.049, 1.946, -11.272], [6.149, 10.062, -10.142], [5.871, 6.061, -10.074], [2.091, 5.924, -10.029], [2.128, 10.004, -9.965], [2.049, 2.002, -9.876], [5.813, 2.06, -9.529], [6.029, 8.064, -8.636], [2.08, 7.964, -8.59], [1.988, 11.995, -8.523], [1.987, 4.002, -8.495], [6.045, 11.944, -8.48], [5.95, 4.161, -8.423], [0.032, 8.018, -7.191], [4.05, 8.032, -7.142], [4.0, 11.982, -7.091], [7.998, 4.042, -7.076], [0.016, 12.004, -7.053], [3.963, 4.02, -7.026], [4.009, 1.977, -5.673], [4.006, 6.045, -5.665], [4.008, 9.999, -5.669], [8.017, 2.011, -5.678], [8.025, 6.05, -5.684], [8.028, 9.984, -5.682], [6.015, 10.024, -4.253], [6.015, 2.005, -4.253], [6.015, 6.015, -4.253], [2.005, 10.024, -4.253], [2.005, 2.005, -4.253], [2.005, 6.015, -4.253], [6.015, 0.0, -2.835], [6.015, 4.01, -2.835], [6.015, 8.019, -2.835], [2.005, 12.029, -2.835], [2.005, 4.01, -2.835], [2.005, 8.019, -2.835], [0.0, 8.019, -1.418], [0.0, 0.0, -1.418], [0.0, 4.01, -1.418], [4.01, 8.019, -1.418], [4.01, 0.0, -1.418], [4.01, 4.01, -1.418], [0.0, 10.024, 0.0], [0.0, 2.005, 0.0], [0.0, 6.015, 0.0], [4.01, 10.024, 0.0], [4.01, 2.005, 0.0], [4.01, 6.015, 0.0], [2.005, 6.015, 1.418], [2.005, 10.024, 1.418], [2.005, 2.005, 1.418], [6.015, 6.015, 1.418], [6.015, 10.024, 1.418], [6.015, 2.005, 1.418], [2.005, 8.019, 2.835], [2.005, 12.029, 2.835], [2.005, 4.01, 2.835], [6.015, 8.019, 2.835], [6.015, 12.029, 2.835], [6.015, 4.01, 2.835], [4.01, 4.01, 4.253], [4.01, 8.019, 4.253], [4.01, 0.0, 4.253], [8.019, 4.01, 4.253], [8.019, 8.019, 4.253], [8.019, 0.0, 4.253], [4.001, 5.999, 5.7], [3.976, 10.023, 5.657], [4.034, 2.017, 5.67], [8.054, 6.011, 5.644], [7.99, 10.033, 5.687], [8.06, 2.002, 5.699], [6.072, 5.944, 7.034], [5.959, 10.195, 7.09], [1.985, 10.004, 7.095], [6.037, 1.97, 7.095], [1.975, 6.034, 7.131], [2.069, 1.971, 7.136], [5.918, 8.008, 8.286], [2.007, 4.021, 8.54], [2.102, 11.936, 8.571], [6.167, 3.998, 8.567], [5.724, 0.111, 8.596], [1.905, 8.037, 8.624], [7.922, 0.047, 9.554], [4.085, 4.256, 9.772], [7.758, 8.179, 9.83], [4.048, 8.004, 9.852], [0.129, 3.737, 10.127], [2.972, 11.623, 10.94], [4.856, 9.929, 11.163], [7.33, 10.298, 11.189], [0.644, 1.631, 11.342], [3.586, 6.141, 11.552], [6.871, 7.103, 11.883], [4.004, 3.099, 11.879], [7.765, 4.79, 12.377], [5.072, 0.773, 12.43], [2.362, 8.796, 12.605], [2.593, 1.102, 13.17], [4.837, 8.289, 13.254], [7.462, 0.376, 13.266], [5.268, 5.082, 13.327], [2.26, 4.457, 13.358], [7.953, 8.999, 13.402], [6.397, 2.732, 13.919], [1.069, 6.71, 13.992], [3.708, 10.749, 14.027], [1.271, 11.072, 14.563], [0.812, 2.415, 14.601], [6.139, 10.401, 14.63], [3.499, 6.409, 14.768], [3.951, 3.053, 14.794], [6.631, 7.065, 14.824], [5.047, 0.713, 15.424], [7.743, 4.717, 15.439], [2.38, 8.756, 15.482], [4.862, 8.441, 16.184], [7.547, 0.395, 16.125], [2.187, 4.422, 16.191], [5.26, 5.026, 16.195], [7.917, 9.063, 16.188], [2.547, 1.024, 16.13], [1.044, 6.734, 16.827], [3.708, 10.754, 16.795], [6.406, 2.701, 16.787], [6.183, 10.422, 17.635], [0.849, 2.39, 17.626], [3.521, 6.399, 17.651], [6.589, 7.059, 17.652], [1.235, 11.078, 17.636], [3.924, 3.048, 17.648], [7.73, 4.719, 18.358], [2.385, 8.743, 18.355], [5.055, 0.72, 18.344], [7.944, 9.071, 19.115], [2.602, 1.048, 19.102], [5.277, 5.054, 19.116], [4.838, 8.406, 19.124], [7.51, 0.392, 19.101], [2.166, 4.392, 19.12], [1.045, 6.731, 19.777], [3.718, 10.743, 19.781], [6.39, 2.718, 19.784], [6.19, 10.45, 20.535], [0.836, 2.426, 20.539], [3.509, 6.436, 20.542], [6.605, 7.021, 20.547], [1.253, 11.036, 20.536], [3.923, 3.01, 20.547], [2.383, 8.732, 21.217], [5.053, 0.71, 21.215], [7.728, 4.726, 21.221], [7.544, 0.375, 21.984], [2.183, 4.39, 21.971], [4.865, 8.396, 21.964], [7.926, 9.071, 21.962], [2.561, 1.055, 21.972], [5.248, 5.06, 21.965], [1.036, 6.732, 22.786], [3.746, 10.737, 22.774], [6.378, 2.715, 22.76]]}, "structure_relaxed_in_r2scan": {"lattice_angstrom": [[8.019, 0.0, 0.0], [0.0, 12.029, 0.0], [-1.41, 2.834, 39.478]], "species": ["Ge", "Ge", "Ge", "Ge", "Ge", "Ge", "Nb", "Nb", "Nb", "Ge", "Ge", "Ge", "Ge", "Ge", "Ge", "Ge", "Ge", "Ge", "Nb", "Nb", "Nb", "Nb", "Nb", "Nb", "As", "As", "As", "As", "As", "As", "As", "Ga", "Ga", "Ga", "Ga", "Ga", "Ga", "As", "As", "As", "As", "As", "As", "Ga", "Ga", "Ga", "Ga", "Ga", "Ga", "As", "As", "As", "As", "As", "As", "Ga", "Ga", "Ga", "Ga", "Ga", "Ga", "As", "As", "As", "As", "As", "As", "Ga", "Ga", "Ga", "Ga", "Ga", "Ga", "As", "As", "As", "As", "As", "As", "Ga", "Ga", "Ga", "Ga", "Ga", "Ga", "As", "As", "As", "As", "As", "As", "Ga", "Ga", "Ga", "Ga", "Ga", "Ga", "As", "As", "As", "As", "As", "As", "Ga", "Ga", "Ga", "Ga", "Ga", "Ga", "As", "As", "As", "As", "As", "As", "Ga", "Ga", "Ga", "Ga", "Ga", "Ga", "As", "As", "As", "As", "As", "As", "Ge", "Ge", "Ge", "Nb", "Nb", "Nb", "Nb", "Nb", "Nb", "Ge", "Ge", "Ge", "Ge", "Ge", "Ge", "Ge", "Ge", "Ge", "Nb", "Nb", "Nb", "Ge", "Ge", "Ge", "Ge", "Ge", "Ge", "Ge", "Ge", "Ge", "Nb", "Nb", "Nb", "Nb", "Nb", "Nb", "Ge", "Ge", "Ge", "Ge", "Ge", "Ge", "Ge", "Ge", "Ge", "Nb", "Nb", "Nb", "Ge", "Ge", "Ge", "Ge", "Ge", "Ge", "Ge", "Ge", "Ge", "Nb", "Nb", "Nb", "Nb", "Nb", "Nb", "Ge", "Ge", "Ge"], "cartesian_positions_angstrom": [[4.929, 3.567, -15.994], [2.662, 8.258, -15.977], [7.995, 4.261, -15.96], [7.617, 7.524, -15.952], [5.312, 0.227, -15.986], [2.242, 11.575, -15.969], [6.477, 9.9, -15.448], [3.816, 5.929, -15.428], [1.101, 1.897, -15.381], [6.65, 2.097, -14.639], [0.914, 9.621, -14.53], [4.036, 10.206, -14.538], [3.535, 1.638, -14.563], [1.418, 6.169, -14.432], [6.212, 5.636, -14.381], [2.488, 3.943, -13.861], [5.212, 7.97, -13.888], [7.67, 11.762, -13.814], [7.974, 4.073, -13.194], [7.755, 7.606, -13.138], [2.228, 11.573, -13.142], [4.971, 3.536, -13.181], [2.738, 8.25, -13.131], [5.162, 0.31, -13.141], [1.122, 1.861, -12.236], [6.748, 1.996, -11.741], [3.977, 5.942, -11.664], [0.206, 9.809, -11.575], [3.926, 10.086, -11.517], [8.047, 5.841, -11.244], [4.03, 1.922, -11.308], [6.091, 10.058, -10.152], [5.869, 6.078, -10.066], [2.145, 5.95, -10.007], [2.045, 9.98, -9.926], [2.067, 1.999, -9.872], [5.822, 2.038, -9.548], [6.017, 8.073, -8.614], [2.053, 7.956, -8.54], [1.955, 11.994, -8.512], [1.982, 4.008, -8.491], [6.012, 11.928, -8.476], [5.953, 4.155, -8.443], [0.005, 8.013, -7.169], [4.045, 8.028, -7.13], [3.981, 11.986, -7.091], [7.99, 4.037, -7.077], [-0.014, 12.007, -7.051], [3.972, 4.013, -7.035], [4.008, 1.979, -5.672], [4.005, 6.038, -5.665], [4.001, 10.002, -5.666], [8.011, 2.012, -5.675], [8.018, 6.042, -5.677], [8.025, 9.99, -5.676], [6.015, 10.024, -4.253], [6.015, 2.005, -4.253], [6.015, 6.015, -4.253], [2.005, 10.024, -4.253], [2.005, 2.005, -4.253], [2.005, 6.015, -4.253], [6.015, 0.0, -2.835], [6.015, 4.01, -2.835], [6.015, 8.019, -2.835], [2.005, 12.029, -2.835], [2.005, 4.01, -2.835], [2.005, 8.019, -2.835], [0.0, 8.019, -1.418], [0.0, 0.0, -1.418], [0.0, 4.01, -1.418], [4.01, 8.019, -1.418], [4.01, 0.0, -1.418], [4.01, 4.01, -1.418], [0.0, 10.024, 0.0], [0.0, 2.005, 0.0], [0.0, 6.015, 0.0], [4.01, 10.024, 0.0], [4.01, 2.005, 0.0], [4.01, 6.015, 0.0], [2.005, 6.015, 1.418], [2.005, 10.024, 1.418], [2.005, 2.005, 1.418], [6.015, 6.015, 1.418], [6.015, 10.024, 1.418], [6.015, 2.005, 1.418], [2.005, 8.019, 2.835], [2.005, 12.029, 2.835], [2.005, 4.01, 2.835], [6.015, 8.019, 2.835], [6.015, 12.029, 2.835], [6.015, 4.01, 2.835], [4.01, 4.01, 4.253], [4.01, 8.019, 4.253], [4.01, 0.0, 4.253], [8.019, 4.01, 4.253], [8.019, 8.019, 4.253], [8.019, 0.0, 4.253], [3.996, 5.993, 5.688], [3.986, 10.021, 5.647], [4.024, 2.024, 5.675], [8.059, 6.008, 5.63], [7.985, 10.035, 5.686], [8.048, 2.004, 5.703], [6.072, 5.932, 7.006], [5.955, 10.195, 7.102], [1.992, 9.996, 7.077], [6.024, 1.975, 7.112], [1.977, 6.006, 7.123], [2.053, 1.972, 7.148], [5.94, 7.988, 8.251], [1.981, 4.02, 8.569], [2.105, 11.931, 8.553], [6.163, 4.024, 8.569], [5.711, 0.109, 8.608], [1.913, 8.013, 8.574], [7.916, 0.036, 9.567], [4.077, 4.264, 9.793], [7.786, 8.156, 9.812], [4.053, 7.984, 9.794], [0.099, 3.721, 10.182], [3.128, 11.693, 10.879], [4.858, 9.866, 11.159], [7.33, 10.231, 11.13], [0.625, 1.595, 11.333], [3.517, 6.184, 11.598], [6.858, 7.092, 11.888], [4.044, 3.127, 11.902], [7.788, 4.825, 12.455], [5.108, 0.815, 12.469], [2.354, 8.724, 12.606], [2.588, 1.104, 13.171], [4.851, 8.274, 13.292], [7.491, 0.359, 13.306], [5.284, 5.111, 13.34], [2.257, 4.414, 13.344], [7.949, 9.026, 13.408], [6.408, 2.741, 13.955], [1.074, 6.717, 14.023], [3.688, 10.741, 14.025], [1.284, 11.063, 14.606], [0.812, 2.411, 14.621], [6.118, 10.399, 14.618], [3.49, 6.395, 14.772], [3.975, 3.057, 14.805], [6.656, 7.068, 14.828], [5.055, 0.704, 15.438], [7.738, 4.718, 15.452], [2.386, 8.745, 15.496], [4.882, 8.436, 16.177], [7.559, 0.396, 16.113], [2.198, 4.406, 16.177], [5.252, 5.04, 16.182], [7.915, 9.081, 16.161], [2.551, 1.025, 16.117], [1.048, 6.734, 16.834], [3.711, 10.756, 16.802], [6.408, 2.709, 16.8], [6.189, 10.433, 17.643], [0.851, 2.398, 17.631], [3.522, 6.414, 17.67], [6.596, 7.052, 17.673], [1.245, 11.067, 17.654], [3.932, 3.04, 17.657], [7.733, 4.719, 18.359], [2.386, 8.743, 18.36], [5.056, 0.721, 18.338], [7.946, 9.08, 19.12], [2.606, 1.051, 19.098], [5.28, 5.059, 19.12], [4.837, 8.405, 19.121], [7.507, 0.383, 19.104], [2.164, 4.387, 19.115], [1.051, 6.732, 19.775], [3.724, 10.744, 19.77], [6.393, 2.721, 19.766], [6.201, 10.444, 20.542], [0.849, 2.417, 20.532], [3.523, 6.432, 20.539], [6.594, 7.032, 20.545], [1.25, 11.051, 20.534], [3.916, 3.022, 20.537], [2.388, 8.742, 21.186], [5.054, 0.716, 21.182], [7.726, 4.727, 21.192], [7.52, 0.379, 21.997], [2.167, 4.391, 21.982], [4.855, 8.406, 22.002], [7.944, 9.063, 22.0], [2.59, 1.058, 21.998], [5.265, 5.06, 21.989], [1.04, 6.727, 22.757], [3.732, 10.742, 22.756], [6.392, 2.721, 22.74]]}}], "notes_on_the_results": {"notes": ["in cells 1 and 2 the two interfaces together are rich in the semiconductor's anions, as the search could choose among a face's endings and add atoms; a real contact with fewer to draw on could have another barrier", "the search could add or remove atoms at the chemical potentials given, as if from a reservoir, and the interface energy includes what that gained; had the two crystals been their only source, with pure elements left over, the same cells would give 1.54 J/m², or less if those elements reacted in turn", "the calculated gap is 0.2 to 0.4 eV narrower than the measured one"]}, "run_times": ["structure search with the learned potential PET-MAD, 2 runs (193 to 194 atoms): 999 to 1,117 s each on 16 vCPUs (AMD EPYC).", "r²SCAN relaxation in our DFT code, 2 runs (193 to 194 atoms): 262 to 443 s each on 60 vCPUs (AMD EPYC, Intel Xeon).", "r²SCAN single point in our DFT code (194 atoms): 562 s on 60 vCPUs (Intel Xeon).", "r²SCAN single point in our DFT code (193 atoms): 236 s on 60 vCPUs (AMD EPYC)."]}